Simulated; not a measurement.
{"material": "amorphous Ta₈₅Ga₈Zr₇ oxide", "family": "optical oxide films and glasses", "design": {"base": "Ta", "second": "Ga", "second_percent": 8, "third": "Zr", "third_percent": 7, "fourth": null, "fourth_percent": 0}, "nominal_atomic_percent": {"Ga": 2.36, "O": 70.46, "Ta": 25.11, "Zr": 2.07}, "method": "One cell of this glass, which learned potentials quenched from the melt and DFT then relaxed. One cell's values scatter about the glass's. Springs kept the hot anions from pairing. So fast a quench leaves more disorder than a real glass has, and the composition may really crystallise or unmix. VASP then calculated the cells in r²SCAN+rVV10 at one k-point, without spin. A cell counts as relaxed if no force is over 0.15 eV/Å. A learned potential proposes how the ions follow a strain or a field, and directions in which it slides are pinned. That can leave one cell's modulus a fifth too high. The moduli are Voigt's averages, an upper bound. Neighbours are counted within 1.32 times the cation's usual distance to its three nearest anions, and their means are over the cations. The mean bond length averages each kind of bond's median. The formation energy is from the elements' crystals and molecules, whose runs had their own cutoff and k-meshes, with no correction. The electrons' responses are plain r²SCAN's. The spectrum is of independent electrons on a finer mesh, with the empty bands raised by HSE06's shift. Tauc's line is fitted where α is 30,000 to 200,000 per cm, and no gap is given where it ends well below the cells' lowest transitions. The index is at 633 nm, from ε∞ in a finite field, with that spectrum's dispersion.", "check_against_measurements": {"summary": "Against measurements on dense films and bulk glasses of oxides and oxynitrides, this method's mean error, and its root-mean-square error in a change, were: density 1% low and 5% (45 cases); Young's modulus 18% low and 21% (29 cases); index 1% high and 3% (34 cases); dielectric constant κ 3% low and 37% (76 cases); Tauc gap 13% low and 23% (31 cases, and 1 with no value). Over amorphous materials of all sorts, they were 1% high and 2% for 50 bond lengths, and 1% high and 13% for 53 coordination numbers. No formation energy or thermal conductivity was compared.", "properties": {"density": {"bar": "met", "least_change_taken_as_resolved": "12%"}, "Young's modulus": {"bar": "missed, with an error in a change of 21% (23% among films), against a bar of 11% and 64% for predicting no change", "least_change_taken_as_resolved": "26%"}, "refractive index": {"bar": "missed, with an error in a change of 4.1% among films, against a bar of 3.5% and 19% for predicting no change", "least_change_taken_as_resolved": "7%"}, "dielectric constant κ": {"bar": "missed, with an error in a change of 37% (45% among films), against a bar of 15% and 90% for predicting no change", "least_change_taken_as_resolved": "57%"}, "Tauc gap": {"bar": "missed, with an error in a change of 23%, against a bar of 9% and 39% for predicting no change", "least_change_taken_as_resolved": "26%"}, "mean bond length": {"bar": "missed, with an error in a change of 2.7% among films, against a bar of 2% and 22% for predicting no change", "least_change_taken_as_resolved": "4%"}, "mean coordination number": {"bar": "missed, with an error in a change of 13% (15% among films), against a bar of 10% and 69% for predicting no change", "least_change_taken_as_resolved": "17%"}}}, "atoms_in_the_cell": {"Ga": 2, "O": 72, "Ta": 26, "Zr": 2}, "density_g_per_cm3": 7.231, "youngs_modulus_gpa": 99.173, "mean_coordination": 5.733, "mean_bond_length_angstrom": 1.976, "formation_energy_ev_per_atom": -3.007, "bulk_modulus_gpa": 77.783, "shear_modulus_gpa": 38.514, "failures": [], "structure_from_the_learned_potential": {"cubic_cell_side_angstrom": 11.251, "positions_angstrom": {"Ga": [[9.625, 9.103, 9.168], [7.381, 1.296, 3.538]], "O": [[2.687, 8.555, 10.957], [0.061, 6.986, 7.83], [9.053, 2.047, 3.798], [6.134, 1.495, 9.243], [8.102, 2.122, 7.823], [5.274, 7.073, 3.695], [4.49, 1.417, 7.442], [2.555, 10.855, 0.41], [0.048, 11.115, 0.176], [6.978, 6.864, 5.926], [3.629, 5.834, 9.595], [4.588, 1.311, 0.146], [2.789, 1.596, 2.315], [2.188, 1.532, 8.588], [8.403, 0.731, 0.028], [10.853, 5.156, 10.681], [1.063, 8.593, 5.733], [0.718, 4.314, 8.585], [9.023, 11.1, 8.839], [9.633, 7.255, 9.804], [10.385, 10.658, 4.087], [0.637, 7.683, 0.993], [11.026, 3.285, 4.567], [6.72, 5.64, 2.177], [0.282, 9.16, 9.664], [8.55, 4.962, 4.241], [4.064, 5.986, 6.927], [10.546, 2.122, 9.435], [8.825, 3.707, 1.629], [1.105, 2.382, 0.134], [2.622, 7.969, 8.232], [5.731, 4.677, 4.749], [7.998, 7.667, 3.622], [9.598, 0.857, 6.058], [6.009, 3.735, 7.552], [8.829, 5.056, 8.319], [6.945, 10.97, 7.036], [3.23, 3.15, 10.027], [0.097, 1.473, 2.728], [2.843, 9.217, 3.931], [8.089, 8.794, 7.808], [5.676, 4.249, 10.436], [4.497, 9.094, 1.821], [10.771, 8.26, 3.656], [3.916, 0.122, 5.253], [1.048, 10.059, 2.175], [9.209, 9.149, 1.58], [5.179, 8.588, 7.343], [1.955, 10.52, 7.371], [6.168, 6.289, 8.596], [2.013, 5.071, 0.596], [4.367, 6.328, 0.847], [9.614, 6.483, 1.345], [11.219, 4.842, 2.558], [7.844, 10.855, 2.745], [3.385, 3.174, 5.966], [7.627, 5.782, 10.806], [1.346, 0.15, 4.736], [8.397, 9.211, 10.575], [4.61, 3.762, 1.405], [6.031, 10.45, 0.26], [6.945, 8.111, 1.068], [0.709, 1.848, 6.324], [4.943, 8.359, 10.036], [4.028, 10.877, 9.497], [6.606, 1.716, 5.225], [5.188, 0.356, 2.893], [6.545, 2.376, 2.238], [8.382, 9.569, 5.375], [7.97, 3.279, 10.306], [10.467, 9.592, 7.402], [5.864, 9.408, 4.841]], "Ta": [[10.543, 5.693, 8.841], [7.796, 10.398, 0.782], [4.444, 10.208, 3.983], [4.283, 1.465, 9.418], [0.938, 9.604, 4.049], [0.28, 5.842, 1.032], [9.71, 3.84, 3.307], [8.96, 10.646, 6.925], [1.111, 8.896, 7.558], [6.788, 8.641, 6.437], [10.964, 1.392, 4.755], [4.69, 4.401, 6.266], [7.0, 6.095, 4.131], [5.38, 7.411, 1.893], [4.197, 9.781, 11.071], [6.422, 1.523, 7.071], [1.12, 2.736, 9.521], [4.332, 7.292, 8.524], [1.075, 9.397, 0.192], [1.146, 0.894, 1.35], [7.013, 4.763, 9.073], [8.508, 7.324, 0.186], [9.17, 9.202, 3.505], [3.728, 4.77, 11.103], [8.735, 1.679, 9.586], [4.564, 1.886, 1.858]], "Zr": [[6.981, 4.008, 0.962], [2.493, 1.048, 6.448]]}}, "structure_relaxed_by_dft": {"cubic_cell_side_angstrom": 11.237, "positions_angstrom": {"Ga": [[9.626, 9.086, 9.125], [7.29, 1.258, 3.505]], "O": [[2.689, 8.545, 10.959], [0.081, 6.985, 7.823], [8.997, 2.01, 3.748], [6.137, 1.501, 9.236], [8.079, 2.184, 7.828], [5.271, 7.112, 3.685], [4.489, 1.399, 7.436], [2.546, 10.841, 0.402], [0.042, 11.1, 0.164], [6.95, 6.859, 5.913], [3.633, 5.844, 9.594], [4.561, 1.317, 0.158], [2.817, 1.451, 2.365], [2.197, 1.501, 8.603], [8.397, 0.744, 0.036], [10.797, 5.116, 10.655], [1.103, 8.568, 5.735], [0.718, 4.299, 8.568], [9.015, 11.112, 8.808], [9.643, 7.244, 9.791], [10.382, 10.616, 4.143], [0.615, 7.646, 0.962], [10.984, 3.265, 4.599], [6.691, 5.68, 2.153], [0.293, 9.153, 9.625], [8.508, 4.927, 4.218], [4.069, 6.008, 6.928], [10.538, 2.125, 9.458], [8.838, 3.73, 1.594], [1.136, 2.369, 0.16], [2.65, 7.988, 8.258], [5.687, 4.677, 4.71], [7.986, 7.656, 3.613], [9.535, 0.91, 6.048], [5.966, 3.744, 7.53], [8.814, 5.043, 8.295], [6.95, 10.957, 7.03], [3.221, 3.16, 10.005], [0.087, 1.483, 2.74], [2.853, 9.217, 3.902], [8.115, 8.776, 7.8], [5.658, 4.259, 10.434], [4.515, 9.138, 1.842], [10.778, 8.232, 3.642], [3.912, 0.159, 5.185], [1.027, 10.042, 2.168], [9.232, 9.115, 1.553], [5.189, 8.617, 7.373], [1.974, 10.505, 7.363], [6.172, 6.273, 8.584], [1.963, 5.062, 0.547], [4.311, 6.339, 0.877], [9.575, 6.459, 1.363], [11.212, 4.782, 2.561], [7.861, 10.8, 2.738], [3.349, 3.172, 5.987], [7.62, 5.787, 10.777], [1.353, 0.146, 4.733], [8.4, 9.214, 10.541], [4.538, 3.757, 1.426], [6.029, 10.462, 0.263], [6.949, 8.148, 1.054], [0.695, 1.815, 6.364], [4.965, 8.335, 10.072], [4.046, 10.853, 9.48], [6.586, 1.736, 5.22], [5.312, 0.406, 2.93], [6.543, 2.415, 2.198], [8.365, 9.545, 5.363], [7.958, 3.292, 10.304], [10.479, 9.599, 7.358], [5.848, 9.414, 4.861]], "Ta": [[10.534, 5.674, 8.808], [7.798, 10.374, 0.774], [4.463, 10.203, 3.941], [4.274, 1.467, 9.415], [0.951, 9.572, 4.068], [0.217, 5.806, 1.034], [9.678, 3.786, 3.301], [8.964, 10.638, 6.89], [1.13, 8.878, 7.574], [6.788, 8.645, 6.444], [10.948, 1.369, 4.772], [4.655, 4.411, 6.246], [6.969, 6.078, 4.127], [5.383, 7.42, 1.875], [4.196, 9.786, 11.065], [6.42, 1.532, 7.067], [1.142, 2.731, 9.525], [4.364, 7.283, 8.531], [1.066, 9.37, 0.201], [1.142, 0.869, 1.363], [7.007, 4.726, 9.049], [8.504, 7.326, 0.173], [9.163, 9.167, 3.485], [3.701, 4.782, 11.111], [8.727, 1.675, 9.582], [4.557, 1.901, 1.877]], "Zr": [[6.996, 4.029, 0.94], [2.504, 1.033, 6.442]]}}, "run_times": ["melt and quench on the learned potential PET-MAD-S 1.6 (with VASP's single points, to correct its pressure), 6 runs (101 to 102 atoms): 5,236 to 9,577 s each on 4 vCPUs (AMD EPYC).", "r²SCAN+rVV10 relaxation in VASP, 6 runs (101 to 102 atoms): 679 to 5,922 s each on 16 vCPUs (AMD EPYC, Intel Xeon).", "r²SCAN response to a field in VASP, 4 runs (101 to 102 atoms): 2,133 to 4,031 s each on 16 vCPUs (AMD EPYC).", "r²SCAN response to a field in VASP (again, by damped steps, as the Born charges had missed their sum rule) (102 atoms): 4,583 s on 16 vCPUs (AMD EPYC).", "r²SCAN+rVV10 force constants in VASP, 4 runs (101 to 102 atoms): 1,096 to 1,395 s each on 16 vCPUs (AMD EPYC, Intel Xeon).", "r²SCAN+rVV10 elastic constants in VASP, 5 runs (101 to 102 atoms): 1,713 to 3,175 s each on 16 vCPUs (AMD EPYC).", "HSE06 levels in VASP, 4 runs (101 to 102 atoms): 294 to 849 s each on 16 vCPUs (AMD EPYC, Intel Xeon).", "r²SCAN optical spectrum in VASP, 4 runs (101 to 102 atoms): 775 to 1,277 s each on 16 vCPUs (AMD EPYC).", "r²SCAN+rVV10 elastic constants in VASP, with no result: 2,325 s on 16 vCPUs (AMD EPYC)."]}